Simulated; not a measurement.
{"formula": "Ca3Fe2N4", "space_group": "Imm2", "property": "effective masses", "method": {"name": "r²SCAN without spin–orbit coupling or phonons, as the bare bands' conductivity masses, averaged over each edge's carriers at 300 K", "program": "The DFT code and BoltzTraP2 26.3.1", "known_error": "We have no test on magnets or on bands as narrow as its holes', whose masses depend strongly on the functional, and whose real carriers often hop as small polarons."}, "notes": ["A carrier's mass is the harmonic mean over directions.", "The distance to the next band is the least at one k-point, among the states within 0.1 eV of the edge.", "The masses are averaged over magnetic domains.", "The moments are held in their order, which a real crystal may have lost at 300 K. Another order, even of nearly the same energy, can halve or double a heavy mass.", "The remaining notes are on the crystal's structure and ground state.", "r²SCAN can choose the wrong magnetic order, or give one to a crystal that really has none."], "caution": "Some of these results are doubtful; see the notes after them.", "structure": {"cell": {"a": 4.822, "b": 10.27, "c": 5.906}, "sites": [["Ca", "2a", 0, 0, 0], ["Ca", "4d", 0, 0.3124, 0.2837], ["Fe", "4d", 0, 0.3846, 0.806], ["N", "2b", 0, 0.5, 0.0287], ["N", "2b", 0, 0.5, 0.5681], ["N", "4d", 0, 0.2211, 0.87]], "relaxed_in": "r²SCAN", "starting_structure": "a calculated one from the Materials Project"}, "values": {"electron_mass_mₑ": 1.8, "electron_masses_by_direction_mₑ": {"along c": 0.91, "along b": 2.6, "along a": 6.9}, "electron_density_of_states_mass_mₑ": 2.4, "effective_density_of_conduction_states_at_300_K_per_cm3": 9.2e+19, "distance_to_the_next_conduction_band_of_its_spin_eV": 0.24, "hole_mass_mₑ": 6.4, "hole_masses_by_direction_mₑ": {"along a": 5.2, "along b": 5.6, "along c": 9.9}, "hole_density_of_states_mass_mₑ": 7.7, "effective_density_of_valence_states_at_300_K_per_cm3": 5.3e+20, "distance_to_the_next_valence_band_of_its_spin_eV": 0.0}, "ground_state": {"method": "r²SCAN", "program": "dft", "energy_above_hull_meV_per_atom": 88, "magnetic_order": "antiferromagnetic"}, "notes_on_the_results": {"notes": ["The gap of these bands, 0.84 eV, is well under HSE06's, 2.10, but HSE06 can overstate the gaps of such compounds, so either may be the nearer.", "The magnetic cell is twice as large as the crystal's primitive cell. That folds the bands, so the next band can be the same one, brought from another wavevector.", "The remaining notes are on the crystal's structure and ground state.", "Without a U, the gap in r²SCAN of a compound with moments on an open d shell can be several times too narrow."]}, "run_times": {"this_property": ["r²SCAN single point with band energies, 5 runs (18 atoms, 128 k-points, spin-polarised): from 38 s (bands at 63 k-points) to 96 s (bands at 320 k-points) on 16 vCPUs (AMD EPYC), summing to 6.4 min.", "BoltzTraP2, band interpolation and Boltzmann transport (18 atoms, 14 bands, 560 irreducible k-points): 12 s on 4 vCPUs (AMD EPYC).", "Together these used 1.7 vCPU-hours."]}}